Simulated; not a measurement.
{"material": "amorphous SiO₂/largely crystalline HfO₂ with an oxide layer of 75% Bi and 25% La", "family": "dipole layers between amorphous silica and largely crystalline hafnia", "design": {"dopant": "La", "codopant": "Bi", "share": 75}, "added_cations_1e14_per_cm2": {"Bi": 5.44, "La": 1.81}, "method": "Learned potentials made this structure. NEP89 quenched the two films, and PET-MAD relaxed them, and then, with every mass set to 25 u, melted the middle of the stack at 5000 K, held it at 3200 K for 4.5 ps, cooled it to 1400 K in 9 ps and then to 100 K, and relaxed it. r²SCAN at 500 eV (PAW, Γ point, dipole correction) then relaxed it for up to 12 steps, towards 0.12 eV/Å. Atoms tagged 0 stayed where the potentials put them, and those tagged 2 moved as one body. The undoped stacks' and crystalline oxides' values were calculated beforehand in the DFT code, with the same PAW files. A threshold shift is the vacuum step of a blank, which is the same stack with a layer of HfO₂, less this stack's.", "check_against_measurements": "This method missed its check: for six elements, differences between mean shifts were 0.32 V off, where 0.25 was allowed and predicting no change gives 0.44. That supports a large change's direction, and not its size. The other quantities are unchecked. No measured shift was compared for Bi.", "limits": "There is no silicon channel, gate metal or fixed charge, and the layer was put at the interface by hand. The potentials have no explicit long-range electrostatics. PET-MAD's energies favour large dipoles more than r²SCAN's do, so it probably exaggerates differences between layers. The slab's free faces can set its gap. The melt's height is fixed by an assumed volume for each oxide, which the added thickness mostly repeats.", "note": "This is one small glass. Its step scatters from glass to glass by 0.6 to 1.2 V, depending on the layer, so only the mean of many is a prediction. A state's shares are as the DFT code divides it among the atoms, and another division would give other shares.", "zero_of_the_shifts": "The blank only adds HfO₂ to HfO₂, which should shift nothing, yet its vacuum step lies 0.26 ± 0.05 V from that of the stack with no layer, for an unknown cause. So the zero of these shifts is unsure by about that much, and those from the blank were mostly more negative than the measured ones.", "threshold_shift_of_all_cells_V": {"mean": -0.705, "standard_error": 0.06, "cells": 126, "mean_from_the_stack_with_no_layer": -0.448}, "r2SCAN": {"vacuum_step_hafnia_less_silica_eV": -0.611, "slab_gap_eV": 3.586, "highest_filled_state_shares": {"Si": 0.02, "O": 0.78, "Hf": 0.01, "Bi": 0.18, "La": 0.01}, "lowest_empty_state_shares": {"Si": 0.02, "O": 0.46, "Hf": 0.06, "Bi": 0.44, "La": 0.03}, "threshold_shift_V": -1.222, "largest_force_left_eV_per_angstrom": 0.12, "dopants": {"Bi": {"effective_coordination_number": 3.92, "oxygen_bond_angstrom": 2.223, "share_of_its_oxygens_on_Si": 0.52, "share_of_its_oxygens_on_Hf": 0.43}, "La": {"effective_coordination_number": 5.4, "oxygen_bond_angstrom": 2.491, "share_of_its_oxygens_on_Si": 0.54, "share_of_its_oxygens_on_Hf": 0.38}}, "Si_O_Si_bridges": 41, "oxygens_on_one_Si": 14, "O_O_bonds": 0}, "structure_from_the_learned_potentials": {"cell_angstrom": [10.5, 10.5, 29.0], "elements": "Si O O O O Si O Si O O O O O O O O Si O O O O Si Si O Si Si Si Si O O O O O O O O O Si O O O Si Si O O O Si O Si Si Si Si O O Si O O O O O O O Si Si O O Si Si O Si O O Hf O O O Hf O O Hf O Hf Hf Hf O O O Hf Hf Hf O O O O O O O O O O O Hf O Hf Hf O O O Hf Hf O Hf O Hf O O O O O Hf Hf O O O O O Hf O O O O Hf Hf O Hf O O O O O O O Hf Hf Bi O O O Bi Bi Bi O Bi O Bi O O O O O O La O La", "tags": "11111001100110100000000001110111011111111100100110011011011010110000000121211111112121121212121212212222112111111121222221222111221221112222122211111111111111111111", "positions_angstrom": [[2.72, 0.509, 10.916], [5.95, 3.699, 10.889], [7.312, 10.196, 12.662], [2.522, 10.305, 12.344], [4.11, 0.146, 10.204], [8.188, 0.898, 6.665], [1.486, 5.811, 5.016], [4.076, 6.303, 15.56], [0.148, 5.928, 11.736], [5.612, 6.841, 7.012], [10.018, 4.666, 8.275], [8.108, 3.212, 9.504], [9.057, 4.81, 13.484], [2.063, 1.444, 7.636], [8.436, 8.902, 10.497], [3.98, 1.221, 5.687], [5.26, 0.381, 6.258], [0.76, 6.857, 7.331], [5.217, 0.581, 7.858], [10.128, 4.132, 5.769], [8.543, 2.496, 6.991], [6.962, 6.324, 7.811], [1.515, 7.2, 5.925], [6.756, 0.891, 5.853], [4.861, 9.972, 8.967], [1.686, 5.818, 11.201], [9.344, 2.405, 10.229], [8.046, 1.159, 12.667], [9.312, 0.175, 5.69], [2.5, 2.105, 11.055], [8.135, 5.282, 11.096], [2.521, 4.571, 11.83], [3.102, 7.544, 6.139], [9.184, 8.374, 12.98], [2.763, 6.341, 16.515], [3.662, 5.298, 14.344], [6.22, 9.4, 9.585], [9.412, 5.154, 15.048], [1.584, 10.441, 9.868], [10.338, 1.7, 9.149], [6.504, 5.45, 9.093], [5.837, 3.417, 12.498], [1.259, 4.335, 5.729], [4.125, 8.691, 8.274], [1.62, 5.692, 9.589], [7.865, 5.227, 6.945], [2.407, 1.551, 6.006], [6.649, 7.806, 12.58], [9.449, 4.858, 11.941], [0.943, 5.465, 8.152], [9.067, 4.085, 7.024], [7.705, 9.145, 9.03], [6.914, 2.292, 12.932], [0.387, 9.993, 7.555], [7.888, 8.732, 12.079], [0.179, 6.206, 15.088], [1.448, 0.438, 5.31], [8.695, 1.263, 11.172], [4.354, 2.806, 12.759], [7.754, 7.709, 8.244], [10.027, 3.472, 11.267], [8.077, 10.421, 8.01], [7.179, 4.406, 10.122], [2.789, 3.047, 12.35], [0.643, 8.482, 5.372], [5.111, 9.277, 5.933], [0.287, 9.986, 5.932], [4.492, 8.036, 6.817], [2.027, 2.975, 5.272], [0.948, 0.635, 8.556], [1.867, 4.512, 7.232], [1.957, 2.61, 13.665], [8.671, 9.642, 22.446], [0.892, 2.729, 20.029], [4.79, 9.635, 23.932], [8.943, 2.654, 20.312], [10.312, 0.902, 19.85], [8.94, 0.959, 18.361], [8.172, 10.042, 16.208], [2.591, 5.957, 18.5], [6.276, 4.052, 18.085], [4.97, 7.879, 19.864], [0.836, 0.881, 23.543], [2.424, 9.755, 18.54], [7.556, 0.893, 22.162], [8.782, 4.427, 18.356], [7.654, 2.459, 16.358], [6.087, 0.888, 23.556], [7.713, 2.685, 18.658], [3.428, 6.126, 22.452], [6.191, 9.502, 19.664], [1.981, 9.628, 23.97], [3.701, 6.044, 20.311], [4.79, 6.13, 23.933], [1.224, 4.344, 18.113], [1.982, 6.126, 23.97], [2.52, 2.308, 16.409], [7.235, 6.142, 23.984], [1.985, 2.627, 23.969], [9.008, 6.154, 20.384], [4.84, 4.386, 21.968], [0.838, 7.879, 23.547], [4.836, 0.883, 21.971], [0.837, 4.378, 23.546], [2.354, 2.611, 18.582], [3.712, 9.706, 20.34], [4.793, 2.638, 23.925], [6.339, 1.0, 18.089], [7.783, 9.593, 18.245], [10.049, 7.868, 19.887], [10.046, 3.739, 15.592], [5.082, 0.839, 19.834], [3.719, 4.271, 18.373], [10.227, 4.502, 19.719], [10.083, 0.893, 21.959], [3.687, 2.571, 20.27], [10.087, 7.887, 21.963], [4.84, 7.878, 21.974], [10.04, 9.642, 23.917], [6.087, 4.388, 23.558], [8.673, 6.142, 22.452], [0.913, 6.387, 19.523], [7.558, 7.89, 22.166], [7.236, 2.639, 23.978], [7.233, 9.64, 23.975], [8.867, 9.658, 20.267], [5.113, 4.326, 19.816], [3.48, 7.913, 18.512], [2.309, 0.878, 22.155], [10.041, 6.136, 23.925], [6.68, 8.056, 17.347], [8.671, 2.643, 22.447], [3.426, 9.629, 22.453], [0.924, 9.437, 19.832], [7.011, 5.941, 17.498], [1.194, 9.002, 14.138], [10.085, 4.39, 21.962], [2.314, 7.877, 22.162], [7.558, 4.395, 22.167], [2.31, 4.378, 22.156], [1.182, 0.927, 18.347], [10.044, 2.638, 23.919], [6.089, 7.886, 23.56], [3.426, 2.63, 22.448], [0.04, 8.265, 15.768], [4.532, 7.625, 14.64], [9.233, 8.164, 18.108], [3.736, 0.851, 18.297], [9.408, 1.443, 15.887], [0.759, 8.742, 12.127], [4.793, 6.448, 12.716], [6.106, 6.233, 19.435], [1.782, 4.079, 15.432], [6.066, 4.816, 13.236], [5.521, 2.021, 16.374], [1.794, 9.317, 16.656], [2.334, 7.192, 11.732], [5.028, 0.223, 15.287], [6.243, 2.582, 20.123], [9.168, 1.212, 13.792], [5.375, 5.877, 16.407], [2.676, 0.325, 14.832], [8.191, 5.831, 15.855], [6.543, 8.915, 15.008]]}, "structure_after_r2SCAN": {"cell_angstrom": [10.5, 10.5, 29.0], "elements": "Si O O O O Si O Si O O O O O O O O Si O O O O Si Si O Si Si Si Si O O O O O O O O O Si O O O Si Si O O O Si O Si Si Si Si O O Si O O O O O O O Si Si O O Si Si O Si O O Hf O O O Hf O O Hf O Hf Hf Hf O O O Hf Hf Hf O O O O O O O O O O O Hf O Hf Hf O O O Hf Hf O Hf O Hf O O O O O Hf Hf O O O O O Hf O O O O Hf Hf O Hf O O O O O O O Hf Hf Bi O O O Bi Bi Bi O Bi O Bi O O O O O O La O La", "tags": "11111001100110100000000001110111011111111100100110011011011010110000000121211111112121121212121212212222112111111121222221222111221221112222122211111111111111111111", "positions_angstrom": [[2.724, 0.532, 10.896], [5.969, 3.57, 10.782], [7.29, 10.134, 12.56], [2.57, 10.357, 12.337], [4.118, 0.148, 10.201], [8.188, 0.898, 6.665], [1.486, 5.811, 5.016], [4.439, 6.511, 15.39], [0.108, 5.875, 11.621], [5.612, 6.841, 7.012], [10.018, 4.666, 8.275], [8.111, 3.234, 9.367], [9.124, 4.691, 13.415], [2.063, 1.444, 7.636], [8.508, 8.909, 10.436], [3.98, 1.221, 5.687], [5.26, 0.381, 6.258], [0.76, 6.857, 7.331], [5.217, 0.581, 7.858], [10.128, 4.132, 5.769], [8.543, 2.496, 6.991], [6.962, 6.324, 7.811], [1.515, 7.2, 5.925], [6.756, 0.891, 5.853], [4.861, 9.972, 8.967], [1.665, 5.853, 11.179], [9.286, 2.378, 10.132], [7.989, 1.108, 12.534], [9.312, 0.175, 5.69], [2.518, 2.135, 10.975], [8.127, 5.21, 11.041], [2.546, 4.623, 11.79], [3.102, 7.544, 6.139], [9.161, 8.377, 12.98], [3.099, 6.624, 16.348], [3.995, 5.41, 14.288], [6.228, 9.394, 9.575], [9.76, 5.144, 14.855], [1.581, 10.447, 9.868], [10.311, 1.679, 9.09], [6.477, 5.455, 9.083], [5.858, 3.39, 12.404], [1.259, 4.335, 5.729], [4.125, 8.691, 8.274], [1.659, 5.724, 9.561], [7.865, 5.227, 6.945], [2.407, 1.551, 6.006], [6.744, 7.692, 12.389], [9.452, 4.78, 11.86], [0.943, 5.465, 8.152], [9.067, 4.085, 7.024], [7.715, 9.149, 9.015], [6.872, 2.229, 12.909], [0.387, 9.993, 7.555], [7.929, 8.7, 11.987], [0.556, 6.122, 14.616], [1.448, 0.438, 5.31], [8.521, 1.256, 10.999], [4.358, 2.841, 12.697], [7.754, 7.709, 8.244], [10.004, 3.387, 11.189], [8.077, 10.421, 8.01], [7.165, 4.366, 10.053], [2.798, 3.082, 12.264], [0.643, 8.482, 5.372], [5.111, 9.277, 5.933], [0.287, 9.986, 5.932], [4.492, 8.036, 6.817], [2.027, 2.975, 5.272], [0.948, 0.635, 8.556], [1.867, 4.512, 7.232], [1.974, 2.664, 13.579], [9.299, 9.775, 22.226], [1.482, 2.865, 19.821], [5.418, 9.768, 23.713], [9.541, 2.796, 20.045], [10.908, 1.039, 19.629], [9.552, 1.091, 18.11], [8.463, 10.071, 16.069], [3.184, 6.114, 18.366], [6.752, 4.127, 17.799], [5.717, 7.99, 19.58], [1.464, 1.014, 23.324], [3.096, 9.895, 18.403], [8.184, 1.026, 21.943], [9.249, 4.608, 18.154], [8.121, 2.475, 16.156], [6.716, 1.021, 23.337], [8.277, 2.796, 18.387], [4.056, 6.259, 22.232], [6.839, 9.692, 19.647], [2.609, 9.761, 23.751], [4.304, 6.17, 20.101], [5.418, 6.263, 23.714], [1.752, 4.479, 17.912], [2.611, 6.258, 23.751], [2.994, 2.357, 16.22], [7.864, 6.275, 23.765], [2.613, 2.76, 23.75], [9.616, 6.295, 20.157], [5.468, 4.519, 21.749], [1.466, 8.012, 23.328], [5.464, 1.016, 21.752], [1.465, 4.511, 23.327], [2.923, 2.746, 18.374], [4.348, 9.84, 20.115], [5.421, 2.771, 23.706], [6.946, 1.055, 17.951], [8.34, 9.736, 18.142], [10.652, 8.02, 19.677], [10.404, 3.767, 15.481], [5.702, 0.972, 19.664], [4.253, 4.421, 18.142], [10.766, 4.624, 19.497], [10.711, 1.026, 21.74], [4.282, 2.708, 20.058], [10.716, 8.02, 21.744], [5.468, 8.011, 21.754], [10.668, 9.775, 23.698], [6.715, 4.521, 23.339], [9.302, 6.275, 22.232], [1.492, 6.537, 19.292], [8.186, 8.023, 21.947], [7.864, 2.772, 23.759], [7.861, 9.772, 23.756], [9.488, 9.809, 20.055], [5.659, 4.405, 19.617], [4.152, 8.019, 18.318], [2.938, 1.011, 21.936], [10.67, 6.269, 23.705], [7.14, 8.092, 17.61], [9.3, 2.776, 22.228], [4.054, 9.762, 22.234], [1.553, 9.526, 19.625], [7.519, 5.964, 17.401], [1.258, 9.077, 14.257], [10.713, 4.523, 21.743], [2.942, 8.01, 21.942], [8.186, 4.528, 21.948], [2.938, 4.511, 21.937], [1.821, 1.022, 18.204], [10.672, 2.771, 23.7], [6.717, 8.018, 23.341], [4.054, 2.763, 22.229], [1.009, 7.863, 15.947], [4.741, 7.795, 14.385], [9.851, 8.363, 17.879], [4.383, 1.023, 18.081], [9.751, 1.334, 15.565], [0.753, 8.794, 12.254], [4.918, 6.473, 12.521], [6.726, 6.203, 19.358], [2.104, 4.097, 15.31], [6.175, 4.82, 13.032], [5.98, 1.923, 16.204], [2.571, 9.456, 16.507], [2.261, 7.231, 11.75], [5.5, 0.101, 15.228], [6.861, 2.725, 19.9], [9.218, 1.167, 13.536], [5.811, 6.283, 16.221], [3.105, 0.318, 14.732], [8.658, 5.971, 15.73], [6.958, 8.707, 14.994]]}, "run_times": ["melt and quench of 2 cells with the learned potential PET-MAD, 64 runs (164 atoms): 2,636 to 8,797 s each on 4 vCPUs (AMD EPYC, Intel Xeon).", "r²SCAN relaxation, 127 runs (164 atoms): 116 to 1,249 s each on 16 vCPUs (AMD EPYC, Intel Xeon).", "HSE06 single point, 4 runs (164 atoms): 659 to 1,110 s each on 16 vCPUs (Intel Xeon)."]}